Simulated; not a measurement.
{"formula": "AlP3O9", "space_group": "Cc", "property": "Bader charges", "method": {"name": "r²SCAN, with Bader's analysis of the density", "program": "our DFT code", "known_error": "In our tests on over 100 crystals, our DFT code's and VASP's mean charges of an element differed by 0.01 e in the median, and by about 0.3 e at most, in perchlorates, where our DFT code's match a calculation with all the electrons."}, "notes": ["A Bader charge is not an oxidation state: in a salt it's usually smaller, and in an alloy it also counts how the atoms share the space.", "Our own script averages the atoms' charges, and gives any maximum of the density on a bond between two like atoms of a non-metal or metalloid to those atoms.", "The remaining notes are on the crystal's structure and ground state.", "A crystal with this formula and space group has been made, but this one began from another, predicted structure, and needn't have the same arrangement of atoms.", "The gap in r²SCAN is typically 20 to 30% too narrow, by our tests."], "values": {"mean_charges_e": {"Al": 2.64, "P": 3.93, "O": -1.6}, "mean_basin_volumes_Å3": {"Al": 3.2, "P": 2.8, "O": 15.4}}, "structure": {"cell": {"a": 12.877, "b": 6.328, "c": 9.251, "beta": 126.28}, "sites": [["Al", "4a", 0, 0.2403, 0], ["P", "4a", 0.133, 0.1017, 0.8203], ["P", "4a", 0.2439, 0.4596, 0.7402], ["P", "4a", 0.3652, 0.0895, 0.6772], ["O", "4a", 0.0253, 0.1203, 0.837], ["O", "4a", 0.1094, 0.0323, 0.1719], ["O", "4a", 0.1476, 0.4017, 0.0905], ["O", "4a", 0.171, 0.3312, 0.8008], ["O", "4a", 0.2623, 0.0386, 0.0041], ["O", "4a", 0.2851, 0.2933, 0.6552], ["O", "4a", 0.3576, 0.4392, 0.4027], ["O", "4a", 0.4011, 0.0322, 0.3383], ["O", "4a", 0.4703, 0.1514, 0.6628]], "relaxed_in": "r²SCAN", "starting_structure": "a calculated one from the Alexandria database"}, "ground_state": {"method": "r²SCAN", "program": "our DFT code", "energy_above_hull_meV_per_atom": 12, "magnetic_order": "none"}, "notes_on_the_results": {"notes": ["The remaining notes are on the crystal's structure and ground state.", "The crystal lies 12 meV per atom above another structure of this formula, a measured one (COD 2225399) in space group P2_1/c."]}, "run_times": {"this_property": ["Our DFT code, r²SCAN single point with Bader charges (26 atoms, 144 k-points): 27 s on 16 vCPUs (AMD EPYC)."]}}